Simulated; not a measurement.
{"formula": "KFeMo2O8", "space_group": "P-3m1", "property": "dielectric response", "method": {"name": "r²SCAN+U (U = 2.5 eV on Fe and 2.7 eV on Mo) finite displacements for the vibrations and the Born charges, by forces and Berry phases, and HSE06 perturbation theory for the electronic permittivity, at 0 K, in its magnetic order and averaged over that order's domains", "program": "dft", "known_error": "In our tests of this method on magnetic insulators in which HSE06 gave a value, most of them with a U, the electronic permittivity was typically 5% from the measured one (12 crystals, whose mean errors reached 10%), and the static one typically 7% (15, many measured at room temperature, whose mean errors reached 21%)."}, "notes": ["Perturbation theory here doesn't take r²SCAN with spin, so the electronic permittivity is HSE06's, on the same structure.", "The indices and the reflectance, at normal incidence, hold well below the gap and above the vibrations, and the polarisability is by Clausius and Mossotti's relation. A single permittivity is a mean over directions, and the single index and the reflectance follow from the mean electronic permittivity. The principal indices are listed lowest first, and the birefringence is their spread.", "Tensors have x along a and y in the plane of a and b, and a Born tensor is that of the atom at its site's listed position, with a row for each direction of the field. An element's sites are numbered in the structure's order.", "The listed frequencies are harmonic, at Γ and transverse, with each degenerate set given once. Stability away from Γ wasn't calculated.", "The remaining notes are on the crystal's structure and ground state.", "In our tests on oxides, the gap in r²SCAN with a U missed measured ones by 0.5 eV on average, and was about as often too wide as too narrow.", "r²SCAN+U can choose the wrong magnetic order, or give one to a crystal that really has none."], "caution": "Some of these results are doubtful; see the notes after them.", "values": {"static_permittivity": 8.9, "electronic_permittivity": 3.35, "ionic_permittivity": 5.55, "refractive_index": 1.83, "principal_refractive_indices": [1.757, 1.864, 1.864], "birefringence": 0.107, "reflectance_below_the_gap": 0.086, "electronic_polarisability_Å3_per_formula_unit": 20.8, "static_permittivity_tensor": [[10.5, 0, 0], [0, 10.5, 0], [0, 0, 5.72]], "electronic_permittivity_tensor": [[3.48, 0, 0], [0, 3.48, 0], [0, 0, 3.09]], "born_charges_e": [{"site": "K", "mean": 1.23, "tensor": [[1.22, 0, 0], [0, 1.22, 0], [0, 0, 1.25]]}, {"site": "Fe", "mean": 5.27, "tensor": [[5.74, 0, 0], [0, 5.74, 0], [0, 0, 4.33]]}, {"site": "Mo", "mean": 4.37, "tensor": [[4.62, 0, 0], [0, 4.62, 0], [0, 0, 3.86]]}, {"site": "O1", "mean": -1.33, "tensor": [[-0.67, 0, 0], [0, -0.67, 0], [0, 0, -2.65]]}, {"site": "O2", "mean": -2.1, "tensor": [[-3.29, 1.41, 1.21], [1.41, -1.66, -0.7], [0.93, -0.54, -1.33]]}], "infrared_active_frequencies_cm-1": [70, 149, 160, 231, 269, 301, 362, 364, 799, 883, 973], "permittivity_that_each_adds": [0.36, 0.26, 0.3, 2.82, 0.03, 0.26, 0.33, 0.02, 0.96, 0.21, 0.0], "other_optical_frequencies_cm-1": [25, 65, 132, 148, 158, 339, 349, 367, 774, 946, 984], "highest_polar_longitudinal_frequency_cm-1": 977}, "structure": {"cell": {"a": 5.693, "c": 7.061}, "sites": [["K", "1a", 0, 0, 0], ["Fe", "1b", 0, 0, 0.5], ["Mo", "2d", "1/3", "2/3", 0.252], ["O", "2d", "1/3", "2/3", 0.0081], ["O", "6i", 0.162, 0.838, 0.331]], "relaxed_in": "r²SCAN+U (U = 2.5 eV on Fe and 2.7 eV on Mo)", "starting_structure": "a calculated one from the Materials Project"}, "ground_state": {"method": "r²SCAN+U", "program": "dft", "energy_above_hull_meV_per_atom": 0, "magnetic_order": "antiferromagnetic"}, "notes_on_the_results": {"notes": ["Of the 5.55 that the ions add to the mean permittivity, 2.82 comes from the vibration at 231 cm⁻¹ (kinetic energy 75% Fe and 23% O) and 0.96 from that at 799 cm⁻¹ (80% O and 20% Mo). The lowest vibration that adds 0.1 or more is at 70 cm⁻¹ (72% K and 23% O), and adds 0.36. The polar vibrations' mean frequency, weighted by what each adds and taken over inverse squares, is 187 cm⁻¹.", "The lowest optical vibration's kinetic energy is 100% O, and the highest one's 99% O.", "The lowest vibration at Γ, at 25 cm⁻¹, is too near zero to tell whether the crystal would distort.", "The structure's symmetry forbids piezoelectricity.", "For comparison, the crystal was relaxed again and calculated wholly in PBEsol, with a U of 3.5 eV on Fe and 4.38 eV on Mo. Its volume there is 0.3% larger. Its gap on the k-mesh is then 2.30 eV. That gives a mean electronic permittivity of 3.85 and a static one of 10.2, with the lowest vibration at 38 cm⁻¹. That relaxation, and any run in PBEsol with phonons or Berry phases, count in this record's times, but not in its values."]}, "run_times": {"this_property": ["r²SCAN+U finite-difference Γ-point phonons with their ground state (24 atoms, 45 k-points, spin-polarised): 10 min on 16 vCPUs (AMD EPYC).", "r²SCAN+U single point with Berry-phase polarisation, 23 runs (24 atoms, 5×5×5 k-mesh, spin-polarised): 23 to 67 s each on 16 vCPUs (AMD EPYC), summing to 20 min.", "HSE06 single point (24 atoms, 12 k-points, spin-polarised): 41 s on 16 vCPUs (AMD EPYC).", "HSE06 DFPT permittivity and Born charges with their ground state (24 atoms, 12 k-points, further k-points of its own for the field's response, spin-polarised): 3.9 min on 32 vCPUs (AMD EPYC).", "PBEsol+U single point (24 atoms, 24 k-points, spin-polarised): 15 s on 4 vCPUs (AMD EPYC).", "PBEsol+U single point (24 atoms, 108 k-points, spin-polarised): 14 s on 16 vCPUs (AMD EPYC).", "PBEsol+U relaxation (24 atoms, 24 k-points, spin-polarised, 5 steps): 11 s on 16 vCPUs (AMD EPYC).", "PBEsol+U single point with band energies, 2 runs (24 atoms, 108 k-points, spin-polarised): 21 s (bands at 42 k-points) and 33 s (bands at 75 k-points) on 16 vCPUs (AMD EPYC).", "PBEsol+U DFPT Γ-point phonons, permittivity and Born charges with their ground state (24 atoms, 45 k-points, further k-points of its own for the field's response, spin-polarised): 2.2 min on 16 vCPUs (AMD EPYC).", "Together these used 11 vCPU-hours."]}}